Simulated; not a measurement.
{"formula": "NaPb2NpO6", "space_group": "P2_1/c", "property": "orbital make-up of the electronic states", "method": {"name": "r²SCAN, with Löwdin's projections of the states", "program": "our DFT code", "known_error": "In our tests on 61 crystals, our DFT code and VASP agreed within 0.05 eV on a centre and 1 point on a share nine times in ten, but another choice of orbitals often changes a share by 10 to 60% of itself, and typically moves a centre by 0.1 eV, or by 0.3 for an early metal's d and 0.7 for a metal's p."}, "notes": ["Our DFT code projects the states on free atoms' orbitals, made orthogonal by Löwdin's method, and our own script averages over energy, so counts and shares are approximate.", "A shell's centre is the mean energy of the middle 80% of its filled states, over all its element's atoms, and its marks are the means around their 10% and 90% points. Its count includes its share of the bonds, so a formally empty shell has one too.", "What a shell has below the lowest energy that is counted, as in the 2s bands of N, O and F, is left out, so its count can be short.", "Energies are from the valence-band top, and states are counted down to −12 eV, or −17 for Pb 6s. A shell may have gaps between its marks, so its centre is a mean and needn't be a level. Weight in a distant band can pull a mark far out, and the centre too.", "In reality the 5f states of Np are much changed by spin–orbit coupling and by correlation, which are left out, so their figures are only a rough guide.", "The shares of the highest filled and the lowest empty state are means over any states that are degenerate with them. Those within 0.3 eV can differ, since a flatter band nearby can outweigh that state.", "The rest of the states lies in shells that aren't named, such as most elements' outer s, or in no orbital, as between the atoms. Most metals' empty p shells aren't projected on, so their neighbours' counts and shares take in part of that weight.", "The d shell of Np is wide enough to take in part of the neighbours' states, so its weight in the filled states can be too high.", "These states are calculated without spin–orbit coupling, which would split Pb 6p.", "The remaining notes are on the crystal's structure and ground state.", "Where empty 5f levels set the gap, that in r²SCAN can be far narrower than a hybrid functional's, and we haven't tested it against measurement.", "With spin–orbit coupling a gap in r²SCAN is usually too narrow, so it needn't be nearer the real one than the gap without."], "structure": {"cell": {"a": 5.829, "b": 6.143, "c": 10.459, "beta": 123.25}, "sites": [["Na", "2a", 0, 0, 0], ["Pb", "4e", 0.2516, 0.0594, 0.731], ["Np", "2d", 0.5, 0, 0.5], ["O", "4e", 0.1817, 0.1598, 0.4828], ["O", "4e", 0.2946, 0.7361, 0.4502], ["O", "4e", 0.3621, 0.0548, 0.2648]], "relaxed_in": "r²SCAN", "starting_structure": "a calculated one from the Alexandria database"}, "values": {"filled_shells": {"Pb 6s": {"electrons_per_atom": 1.8, "centre_eV": -5.34, "lower_mark_eV": -7.2, "upper_mark_eV": -0.5}, "Pb 6p": {"electrons_per_atom": 0.9, "centre_eV": -2.81, "lower_mark_eV": -4.1, "upper_mark_eV": -0.9}, "Np 6d": {"electrons_per_atom": 1.8, "centre_eV": -3.86, "lower_mark_eV": -6.5, "upper_mark_eV": -2.3}, "Np 5f": {"electrons_per_atom": 3.5, "centre_eV": -2.16, "lower_mark_eV": -3.3, "upper_mark_eV": -0.7}, "O 2p": {"electrons_per_atom": 4.6, "centre_eV": -2.26, "lower_mark_eV": -4.2, "upper_mark_eV": -0.6}}, "shares_within_0.3_eV_of_the_valence_band_top_percent": {"O 2p": 70, "Pb 6s": 14, "Np 5f": 7, "Pb 6p": 3, "Np 6d": 1, "the rest": 5}, "shares_within_0.3_eV_of_the_conduction_band_bottom_percent": {"Np 5f": 97, "O 2p": 1, "Pb 6s": 1}, "shares_of_the_highest_filled_state_percent": {"O 2p": 68, "Pb 6s": 14, "Np 5f": 10, "Pb 6p": 3, "the rest": 5}, "shares_of_the_lowest_empty_state_percent": {"Np 5f": 98, "O 2p": 1, "Pb 6p": 1}}, "ground_state": {"method": "r²SCAN", "program": "our DFT code", "energy_above_hull_meV_per_atom": 63, "magnetic_order": "none"}, "run_times": {"this_property": ["Our DFT code, r²SCAN single point with density of states (20 atoms, 60 k-points, 630-point k-mesh for the density of states): 39 s on 16 vCPUs (AMD EPYC)."]}}